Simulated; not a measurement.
{"formula": "Mg2ZnSb2", "space_group": "P3m1", "property": "lattice thermal conductivity", "of": {"temperature_K": 300}, "method": {"name": "the phonons' Boltzmann equation with three-phonon, four-phonon and isotope scattering, and wave-like tunnelling between branches, on forces from r²SCAN", "program": "The DFT code, phono3py 4.13 and FourPhonon 1.3, with our own scripts for the force constants", "known_error": "In our test of r²SCAN near 300 K on 7 crystals with such strongly damped phonons, it was typically a factor of 1.4 from the measured value, and mostly too low."}, "notes": ["Mg and Zn are ordered here on sites with like surroundings, over which a real sample may mix them at random. The conductivity is the ordered model's. Scattering by disorder is left out, so the disordered alloy's may be several times lower, above all where it mixes unlike masses.", "The conductivity is a mean over directions, for the perfect lattice as it is at 0 K, whether or not that survives to this temperature.", "The force constants were fitted to the forces in 166 randomly displaced supercells, without the long-range forces of Born charges, for which the crystal's gap in r²SCAN is too narrow.", "The strongest bonds set the cubic forces' share, which says little of a loosely held atom.", "The carriers' medians are weighted by the heat that each mode carries, and that of the free path needn't be the product of the other two. These medians follow whichever modes still carry the heat, so more scattering can raise them.", "Branches are counted from the lowest at each wavevector.", "The phonons' mesh has 2,601 wavevectors, and a listed mode's share of the heat is that of all its equivalent wavevectors together. The modes nearest Γ also stand for the longer waves that the mesh misses, so their shares, and those of the lowest frequencies, depend on the mesh. The four-phonon rates are sampled at random, so the lifetime and share of a mode that is scattered mostly that way can be far off.", "Tunnelling between branches is in the conductivity, and is left out of the shares of the heat and of the medians.", "An element's sites are numbered in the order in which the structure lists them.", "Wavevectors q are in the reciprocal axes of the conventional cell.", "The values leave out spin–orbit coupling.", "The remaining notes are on the crystal's structure and ground state.", "With spin–orbit coupling a gap in r²SCAN is usually too narrow, so it needn't be nearer the real one than the gap without."], "caution": "Some of these results are doubtful; see the notes after them.", "values": {"conductivity_W_per_m_K": 1.3, "conductivity_by_axis_W_per_m_K": {"a": 1.5, "b": 1.5, "c": 0.88}, "isotopically_pure_conductivity_W_per_m_K": 1.3, "conductivity_in_100_nm_grains_W_per_m_K": 1.1, "conductivity_by_axis_within_one_100_nm_grain_W_per_m_K": {"a": 1.3, "b": 1.3, "c": 0.79}, "frequency_below_which_heat_is_carried_in_100_nm_grains_cm-1": {"50%": 47, "90%": 94}, "percent_of_heat_by_the_lowest_three_branches_in_100_nm_grains": 78, "lattice_thermal_diffusivity_mm2_per_s": 0.81, "isochoric_heat_capacity_MJ_per_m3_K": 1.61, "heat_carriers": {"median_free_path_nm": 8.3, "median_speed_km_per_s": 2.0, "median_lifetime_ps": 3.8, "percent_of_heat_capacity_that_carries_half_the_heat": 2.2}, "frequency_below_which_heat_is_carried_cm-1": {"50%": 46, "90%": 86}, "percent_of_heat_by_frequency_cm-1": {"0 to 20": 8, "20 to 40": 34, "40 to 60": 33, "60 to 80": 13, "80 to 100": 3, "100 to 120": 2, "120 to 140": 2, "over 140": 4}, "percent_of_heat_by_branch": {"1": 23, "2": 33, "3": 24, "4": 5, "5": 6, "6": 1, "7 to 15": 7}, "modes_that_carry_the_most_heat": [{"branch": 3, "at": "q = (1/17, 0, 0)", "equivalent_wavevectors": 6, "frequency_cm-1": 22, "speed_km_per_s": 4.1, "lifetime_ps": 25, "percent_of_heat": 5.2}, {"branch": 2, "at": "q = (1/17, 0, 0)", "equivalent_wavevectors": 6, "frequency_cm-1": 11, "speed_km_per_s": 2.1, "lifetime_ps": 43, "percent_of_heat": 2.4}, {"branch": 1, "at": "q = (1/17, 0, 1/9)", "equivalent_wavevectors": 6, "frequency_cm-1": 15, "speed_km_per_s": 2.0, "lifetime_ps": 38, "percent_of_heat": 1.7}, {"branch": 2, "at": "q = (1/17, 1/17, 0)", "equivalent_wavevectors": 6, "frequency_cm-1": 20, "speed_km_per_s": 2.2, "lifetime_ps": 37, "percent_of_heat": 1.7}, {"branch": 3, "at": "q = (0, 1/17, 1/9)", "equivalent_wavevectors": 6, "frequency_cm-1": 28, "speed_km_per_s": 3.8, "lifetime_ps": 8.8, "percent_of_heat": 1.4}, {"branch": 3, "at": "q = (1/17, 1/17, 0)", "equivalent_wavevectors": 6, "frequency_cm-1": 36, "speed_km_per_s": 3.6, "lifetime_ps": 9.1, "percent_of_heat": 1.1}, {"branch": 2, "at": "q = (0, 1/17, 1/9)", "equivalent_wavevectors": 6, "frequency_cm-1": 17, "speed_km_per_s": 2.3, "lifetime_ps": 19, "percent_of_heat": 1.1}, {"branch": 3, "at": "q = (0, 0, 1/9)", "equivalent_wavevectors": 2, "frequency_cm-1": 21, "speed_km_per_s": 4.0, "lifetime_ps": 15, "percent_of_heat": 1.1}], "heat_capacity_weighted_anharmonic_linewidth_percent_of_frequency": 7.0, "cubic_forces_at_classical_thermal_displacements_percent_of_harmonic": 26, "four_phonon_percent_of_heat_carrying_phonons_scattering": 17, "tunnelling_percent_of_conductivity": 14}, "structure": {"cell": {"a": 4.437, "c": 7.246}, "sites": [["Mg", "1a", 0, 0, 0], ["Mg", "1b", "1/3", "2/3", 0.3668], ["Zn", "1c", "2/3", "1/3", 0.7526], ["Sb", "1a", 0, 0, 0.6124], ["Sb", "1c", "2/3", "1/3", 0.1493]], "relaxed_in": "r²SCAN", "starting_structure": "a calculated one from the Materials Project"}, "ground_state": {"method": "r²SCAN", "program": "dft", "energy_above_hull_meV_per_atom": 19, "magnetic_order": "none"}, "notes_on_the_results": {"notes": ["The conductivity would be 19% higher without four-phonon scattering, and unchanged in the relaxation-time approximation.", "Our own correction for the longest sound waves, which phono3py's mesh samples poorly, gives 6% of the conductivity.", "The grains' walls are taken to scatter every phonon. The conductivity in grains includes 0.19 W/(m K) of tunnelling, which was calculated again with the walls' scattering added to the modes' widths. The values by axis within one grain include tunnelling.", "Tunnelling isn't calculated again for the mean values without four-phonon scattering and with one isotope of each element, but is held at 0.19 W/(m K).", "By the fitted force constants, the lowest optical mode at Γ is 61 cm⁻¹, moving the atoms mostly perpendicular to c, with 80% of its kinetic energy on Sb (40% on Sb1 and 40% on Sb2) and 11% on Mg; and the lowest mode of the waves that double the cell, at L, is 25 cm⁻¹, moving the atoms mostly perpendicular to c, with 68% of its kinetic energy on Sb (35% on Sb2 and 33% on Sb1), 19% on Zn and 14% on Mg. Under 40 cm⁻¹ the fit can be off by tens of cm⁻¹, and can hide a weak instability. A mode can be low because its atoms are heavy, so these shares needn't show which atom is held most loosely.", "At 300 K its phonons are strongly damped. Heat then also shifts their frequencies, which is left out, and can change the value by a third or more.", "A separate calculation of its harmonic spectrum, by frozen waves, found no imaginary mode at its own wavevectors.", "The remaining notes are on the crystal's structure and ground state.", "Learned potentials relaxed some other structures of this formula and put them higher, and DFT didn't calculate them, so one may still be lower.", "In r²SCAN, a gap as narrow as this crystal's is often half the real one, or less."]}, "run_times": {"this_property": ["Drawing of randomly displaced supercells: 1 s on 4 vCPUs (AMD EPYC).", "r²SCAN single point, 160 runs: from 8 s (20 atoms, 36 k-points) to 38 s (30 atoms, 4×4×4 k-mesh) on 16 vCPUs (AMD EPYC), summing to 41 min.", "r²SCAN single point, 10 runs (20 atoms, 3×3×3 k-mesh): 22 to 27 s each on 4 vCPUs (AMD EPYC), summing to 4.1 min.", "phono3py and FourPhonon, phonon Boltzmann transport with three-phonon scattering and randomly sampled four-phonon processes, after a fit of force constants to given forces (5 atoms, 2,601 three-phonon q-points): 2.6 min on 16 vCPUs (AMD EPYC).", "Together these used 12 vCPU-hours."]}}